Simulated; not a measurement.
{"formula": "Ba3Hf2O7", "space_group": "I4/mmm", "property": "point defect", "of": {"defect": "interstitial Hf"}, "method": {"name": "DD-RSH-CAM supercell at one k-point, with the atoms held where r²SCAN left them after a search in PBEsol, and corrected for its size", "program": "VASP 6.6.1, with our DFT code for the band gap and the permittivities, and pydefect 0.10.1 for the correction"}, "notes": ["Charges from +4 to +2 were calculated, in a supercell of 108 atoms whose images lie 12.5 Å apart. There, at one mean-value k-point, away from Γ, VASP relaxed eight defect structures with PBEsol, and then, with r²SCAN, the best at each charge that the defect held. A relaxation stops, often at its first step in the second functional, once it is predicted to gain under 4 meV more in the first or 8 meV in the second, and that gain is counted. One that runs out of steps may have up to 50 meV left. The size correction (after Kumagai and Oba) uses a static permittivity of 22 to 34 by axis.", "Where Hf has a partly filled d or f shell, its levels are less sure, since its structures and spins come from semilocal functionals, and a hybrid too can misplace such a shell.", "Only its likeliest places were calculated, so a lower one may have been missed. Only the nearest neighbours are listed, so longer bonds may be left out.", "The remaining notes are on the crystal's structure and ground state.", "The gap in r²SCAN is typically 20 to 30% too narrow, by our tests."], "structure": {"cell": {"a": 4.174, "c": 21.815}, "sites": [["Ba", "2a", 0, 0, 0], ["Ba", "4e", 0, 0, 0.1861], ["Hf", "4e", 0, 0, 0.4032], ["O", "2b", 0, 0, 0.5], ["O", "4e", 0, 0, 0.3078], ["O", "8g", 0, 0.5, 0.0958]], "relaxed_in": "r²SCAN", "starting_structure": "a calculated one from the Materials Project"}, "values": {"host_band_gap_eV": 6.41, "stable_charges": null, "transition_levels": [{"charges": "+4/+2", "above_valence_band_eV": 5.26, "below_conduction_band_eV": 1.15}, {"charges": "+2/+1", "above_valence_band_eV": null, "below_conduction_band_eV": null}, {"charges": "+1/0", "above_valence_band_eV": null, "below_conduction_band_eV": null}]}, "ground_state": {"method": "r²SCAN", "program": "our DFT code", "energy_above_hull_meV_per_atom": 0, "magnetic_order": "none"}, "notes_on_the_results": {"notes": ["VASP then ran DD-RSH-CAM on four of the defect's structures and on the perfect cell, with the atoms held. Those are the states that were stable in r²SCAN or might become so, with any other spin that lay lowest in PBEsol but that neither of the two could hold, and the hybrid hasn't tested any other charge. The valence-band top is the perfect cell's highest level, moved by r²SCAN's step from its k-point to the true top, and the gap of 6.4 eV is DD-RSH-CAM's by our DFT code. These values leave out spin–orbit coupling, which narrows the ground state's gap by 0.04 eV. DD-RSH-CAM's share of exact exchange falls from 100% at short range to 24% at long range, which is the inverse of the crystal's electronic permittivity, and is half way between at 0.3 Å. Where a band edge is made of d levels whose shell isn't full, DD-RSH-CAM's gap can be far too wide: by 1 to 3 eV in the monoxides from MnO to NiO (Liu et al., 2020, J. Phys.: Condens. Matter 32, 015502). In our tests it is 0.7 eV too wide in TiO₂, whose shell is empty, and in LiCoO₂, whose cobalt has no moment, it is 6.5 eV where HSE06 gives 4.2.", "As the Fermi level rises through the gap, the defect's charge seems to go from +4 to +2, then +1, then 0. (+4/+2) lies 5.26 eV above the valence-band top and 1.15 eV below the conduction-band bottom. It takes more than one electron at once (negative U), and there the charge +3 lies 0.13 eV higher. (+2/+1) isn't settled: at a charge of +1, its electron might trap itself in so polar a crystal, and no distortion that would trap it was calculated. (+1/0) isn't settled: at a charge of +1, its electron might trap itself in so polar a crystal, and no distortion that would trap it was calculated. It isn't known whether the defect can turn negative.", "Counting from the valence-band top, the study from r²SCAN's energies, in HSE06's gap of 5.2 eV, has (+4/+3) at 4.30 eV; (+3/+2) unsettled at 4.74 eV; (+2/+1) not settled; (+1/0) not settled. That puts (+4/+3) 0.89 eV below HSE06's conduction-band bottom. That study's energy at a charge of +3 isn't plain r²SCAN's, whose self-interaction tends to spread a carrier. The trapped electron's energy is taken from its orbital, as calculated in the same structure without that carrier. Not all of that study's levels are settled.", "At a charge of +4, it has 4 O at 1.96 Å. At a charge of +2, it has 4 O at 2.03 Å, and 2 Ba atoms have moved 0.8 Å away from it.", "With self-interaction taken out, the study in r²SCAN traps an electron 0.89 eV from the conduction-band bottom, at a charge of +3. Methods can differ by half an eV or more on such a carrier, even on one structure."], "on_the_method": {"known_error": "This sort of defect wasn't checked systematically, but donors' levels deeper than 0.1 eV were 0.4 eV from measured ones on average, and anion vacancies' 0.2 eV."}}, "run_times": {"this_property": ["Our DFT code, r²SCAN DFPT permittivity and Born charges with their ground state (12 atoms, 64 k-points, further k-points of its own for the field's response): 9 s on 16 vCPUs (AMD EPYC).", "Our DFT code, RPA@r²SCAN dielectric matrix at one q-point with its ground state (12 atoms, 9 k-points, 793 empty bands, 150 eV screening cutoff): 16 s on 16 vCPUs (AMD EPYC).", "Our DFT code, DD-RSH-CAM single point (12 atoms, 25 k-points): 14 s on 16 vCPUs (AMD EPYC).", "Our DFT code, DD-RSH-CAM's screened stand-in single point with band energies (12 atoms, 25 k-points, bands at 5 k-points): 32 s on 16 vCPUs (AMD EPYC).", "Our DFT code, r²SCAN single point (12 atoms, 64 k-points): 14 s on 4 vCPUs (AMD EPYC 7R43).", "Our DFT code, HSE06 single point with band energies (12 atoms, 25 k-points, bands at 5 k-points): 24 s on 16 vCPUs (AMD EPYC).", "Our DFT code, r²SCAN single point with band energies (12 atoms, 147 k-points, bands at 4 k-points): 14 s on 4 vCPUs (Intel Xeon Platinum 8488C).", "Our DFT code, r²SCAN DFPT Γ-point phonons, permittivity and Born charges with their ground state (12 atoms, 64 k-points, further k-points of its own for the field's response): 27 s on 16 vCPUs (Intel Xeon).", "pydefect, finite-size charge corrections, 21 runs: 2 to 5 s each on 4 vCPUs, summing to 52 s.", "Its runs, timed or not, include those on the perfect crystal, and the semilocal search for the defect's structures."]}}